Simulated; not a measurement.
{"formula": "ScRhZn", "space_group": "P-62m", "property": "relaxed structure and formation energy", "method": {"name": "r²SCAN", "program": "dft", "known_error": "On alloys and other crystals with few anions or none in our tests, it missed measured formation enthalpies by 0.05 eV per atom and volumes by 1.5% on average. Its competing phases and elements may have used any of our builds. Put on one zero, their energies agreed within 0.13 meV per atom in nine of ten, but about one magnetic run in fifty ended in another state."}, "notes": ["A learned potential took the relaxation's first steps, and DFT finished it. No distortion of lower symmetry was looked for, except any that an order of spins or orbitals brings, so the crystal may be unstable against one.", "The hull is built from a list of measured and predicted phases of these elements, in the same method. Most of those were relaxed by a learned potential and then loosely by DFT, which in a few left the potential's cell as it was.", "In our tests the cohesive energies of 22 transition metals missed by 0.4 eV per atom on average, and a compound carries its elements' errors in proportion.", "The states at the Fermi level are averaged over about 0.1 eV.", "A label such as Rh1 counts that element's sites, in the structure's order.", "The formation energy is relative to hcp Sc (ferromagnetic in r²SCAN, unlike the real metal; the moments lower that metal by about 40 meV per Sc atom), fcc Rh and hcp Zn."], "values": {"formation_energy_eV_per_atom": -0.719, "energy_above_hull_meV_per_atom": 87, "cohesive_energy_eV_per_atom": 4.37, "band_gap_eV": 0.0, "states_at_fermi_level_per_eV_per_atom": 0.67, "unenhanced_sommerfeld_coefficient_mJ_per_K2_per_mol_of_atoms": 1.57, "density_g_per_cm3": 7.26, "volume_Å3_per_atom": 16.26, "magnetic_order": "none", "dimensions_of_bonding": 3, "is_polar": false, "nearest_neighbours_Å": {"Rh–Zn": 2.6, "Sc–Rh": 2.77}, "neighbours": {"Sc": "5 Rh (4 at 2.77 and 1 at 2.80 Å), 6 Zn (2 at 2.91 and 4 at 2.97 Å) and 2 Sc at 3.18 Å", "Rh1": "6 Zn at 2.60 Å and 3 Sc at 2.80 Å", "Rh2": "3 Zn at 2.64 Å, 6 Sc at 2.77 Å and 2 Rh at 3.18 Å", "Zn": "4 Rh (2 at 2.60 and 2 at 2.64 Å), 6 Sc (2 at 2.91 and 4 at 2.97 Å) and 2 Zn at 3.18 Å"}, "lowest_mixture_of_other_formulas": [{"formula": "ScRh", "space_group": "Pm-3m", "share_of_atoms": 0.5, "formation_energy_eV_per_atom": -1.075, "structure_is_from": "the Materials Project"}, {"formula": "ScRhZn4", "space_group": "F-43m", "share_of_atoms": 0.5, "formation_energy_eV_per_atom": -0.537, "structure_is_from": "Alexandria"}], "energy_above_that_mixture_meV_per_atom": 87}, "structure": {"cell": {"a": 7.29, "c": 3.18}, "sites": [["Sc", "3f", 0.3843, 0, 0], ["Rh", "1a", 0, 0, 0], ["Rh", "2d", "1/3", "2/3", 0.5], ["Zn", "3g", 0.7186, 0, 0.5]], "relaxed_in": "r²SCAN", "before_relaxation": {"source": "a calculated one from the Alexandria database", "space_group": "P-62m", "cell": {"a": 7.371, "c": 3.181}, "sites": [["Sc", "3f", 0.3832, 0, 0], ["Rh", "1a", 0, 0, 0], ["Rh", "2d", "1/3", "2/3", 0.5], ["Zn", "3g", 0.7174, 0, 0.5]]}}, "notes_on_the_results": {"notes": ["Another structure of this formula, one built by analogy with a form of LuRhZn, in space group Pnma, lies 15 meV per atom below the crystal. That structure has a formation energy of −0.733 eV per atom and 16.6 Å³ per atom, and is listed with 12 atoms in its primitive cell. On its own mesh of k-points, that structure's gap is zero in r²SCAN.", "No lower state came from starting with parallel or opposed spins."]}, "run_times": {"relaxation_and_ground_state": ["The learned potential PET-MAD, first guess at the structure, which DFT may not use (9 atoms): 13 s on 4 vCPUs (AMD EPYC).", "r²SCAN single point, 11 runs: from 17 s (9 atoms, 275 k-points, light settings) to 76 s (18 atoms, 150 k-points, spin-polarised, light settings) on 4 vCPUs (Intel Xeon), summing to 5.9 min.", "r²SCAN single point, 3 runs (18 atoms, spin-polarised, light settings): from 19 s (216 k-points) to 61 s (198 k-points) on 16 vCPUs, summing to 2.0 min.", "r²SCAN relaxation (9 atoms, 300 k-points, 5 steps): 35 s on 4 vCPUs (Intel Xeon).", "r²SCAN single point with band energies (9 atoms, 432 k-points, bands at 152 k-points): 22 s on 16 vCPUs (Intel Xeon).", "Together these used 65 vCPU-minutes."]}}